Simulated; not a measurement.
{"formula": "Ta2O5", "space_group": "C2/c", "property": "a dopant's or impurity's charge states, levels and formation energy", "of": {"defect": "interstitial B"}, "series": ["Guests between the atoms in Ta2O5 (C2/c)", "B between the atoms in different crystals"], "results": {"r²SCAN": {"method": {"name": "r²SCAN supercell at one k-point, searched from several starting structures in PBEsol, corrected for its size, and set against HSE06's band edges, with the energies of the states that are stable or nearly so from a larger supercell of 168 atoms", "program": "VASP 6.6.1 for the supercells and the alignment of the band edges, and our DFT code for the host's permittivities, gap in HSE06 and competing phases, with our own scripts for the search, the relaxations and the size correction", "known_error": "As it's run here, against 10 measured levels of interstitials (all in Si or Ge), this method was 0.08 eV off on average, or 7% of the gap (18% at worst), where guessing mid-gap is 27% off. Any that it didn't find in the gap (2) count as at its edge. That passed our mark. The tests of the method as it's run here weren't blind: the calculation, and our rules for which values count, were refined after results on those cases had been seen, though nothing was fitted to them. Formation energies were checked only for 8 interstitial 3d metals in Si, and were 0.43 eV (16%) from measured ones on average, and mostly too low.", "formation_energies": "They are VASP's, all lowered by 0.03 eV, which is our DFT code's difference from it on single points at a charge of +3, each with its own elements. That is because VASP's PAW files here are lighter."}, "values": {"host_band_gap_in_HSE06_eV": 4.74, "stable_charges": [3, 2, 1], "further_charges_may_be_stable": true, "transition_levels": [{"charges": "+3/+2", "rests_on": "the carrier's orbital in the distorted cell without it, which avoids self-interaction", "above_valence_band_eV": 3.96, "below_conduction_band_eV": 0.78, "kind": "electron localised at the defect"}, {"charges": "+2/+1", "above_valence_band_eV": null, "below_conduction_band_eV": null}], "formation_energy_with_fermi_level_at_valence_band_top_eV": {"+3": -9.64, "+2": -5.67, "+1": null}, "formation_energy_with_fermi_level_in_mid_gap_eV": -2.53, "growth_for_these_energies": {"favours_the_defect": "most", "chemical_potentials_from_elements_at_0_K_eV": {"B": -0.82}, "in_equilibrium_with": ["solid TaB from the Materials Project", "solid TaBO₄ from the Materials Project"]}, "unpaired_electrons": {"+3": 0, "+2": 1}, "capture_of_a_carrier": {"charge_before": 2, "captures": "hole", "zero_phonon_line_eV": 3.96, "relaxation_energy_eV": 0.72, "mean_phonon_energy_meV": 90, "huang_rhys_factor": 8.0, "classical_barrier_to_nonradiative_capture_eV": 3.67, "emission_peak_if_radiative_eV": 3.24, "emission_width_at_300_K_eV": 0.62}}, "bader_charges": {"method": "Bader's partition of r²SCAN's density in our DFT code, on VASP's structures and spins, in units of e. They are usually much smaller than formal charges.", "by_the_cell's_charge": {"+3": {"guest": 2.44, "nearest_neighbours": [{"element": "O", "count": 3, "mean_charge": -1.49, "in_the_perfect_crystal": -1.16}]}, "−1": {"guest": 1.27, "nearest_neighbours": [{"element": "O", "count": 2, "mean_charge": -1.47, "in_the_perfect_crystal": -1.17}]}}}, "second_code": {"method": "Our DFT code repeated the stable states in r²SCAN as single points on VASP's structures and spins, with its own PAW files and its own energies of the elements. It then searched each for a lower electronic state, with the spin free and the atoms held. The structures, the band edges, any change in a larger supercell and any hydrogen-like estimate are taken from the first calculation, so those aren't checked. For a localised carrier only the closed shell at its structure was repeated, since its energy is taken from that.", "levels_above_valence_band": {"(+3/+2)": {"VASP_eV": 3.96, "dft_eV": 3.97, "difference_as_percent_of_the_gap": 0.3}}, "formation_energy_from_the_elements_in_mid_gap": {"VASP_eV": -3.32, "dft_eV": -3.35, "difference_as_percent": -0.9}, "search_by_charge": {"+3": "It found no state more than 0.05 eV lower.", "−1": "It found no state more than 0.05 eV lower."}}}, "HSE06": {"method": {"name": "HSE06 supercell at one k-point, with the atoms relaxed from where r²SCAN left them after a search in PBEsol, and corrected for its size, with r²SCAN's changes of energy in a larger supercell of 168 atoms", "program": "Our DFT code, after the semilocal runs in VASP 6.6.1, with our own scripts for the search, the relaxations and the size correction", "known_error": "As it's run here, against 9 measured levels of interstitials (all in Si or Ge), this method was 0.13 eV off on average, or 12% of the gap (28% at worst), where guessing mid-gap is 26% off. Any that it didn't find in the gap (2) count as at its edge. That missed our pass mark, since it lacked over a fifth of the levels. It gave no value for 1 more. The tests of the method as it's run here weren't blind: the calculation, and our rules for which values count, were refined after results on those cases had been seen, though nothing was fitted to them."}, "values": {"host_band_gap_eV": 4.75, "stable_charges": null, "transition_levels": [{"charges": "+3/+2", "above_valence_band_eV": 4.15, "below_conduction_band_eV": 0.6}, {"charges": "+2/+1", "above_valence_band_eV": null, "below_conduction_band_eV": null}, {"charges": "+1/0", "above_valence_band_eV": null, "below_conduction_band_eV": null}], "capture_of_a_carrier": {"charge_before": 2, "captures": "hole", "zero_phonon_line_eV": 4.15, "mean_phonon_energy_meV": 92, "emission_peak_if_radiative_eV": 3.4, "emission_width_at_300_K_eV": 0.64}}}, "DD-RSH-CAM": {"method": {"name": "DD-RSH-CAM supercell at one k-point, with the atoms relaxed from where r²SCAN left them after a search in PBEsol, and corrected for its size, with r²SCAN's changes of energy in a larger supercell of 168 atoms", "program": "Our DFT code, after the semilocal runs in VASP 6.6.1, with our own scripts for the search, the relaxations and the size correction", "known_error": "As it's run here, against 9 measured levels of interstitials (all in Si or Ge), this method was 0.23 eV off on average, or 20% of the gap (54% at worst), and mostly too high, where guessing mid-gap is 26% off. Any that it didn't find in the gap (2) count as at its edge. That missed our pass mark, since it lacked over a fifth of the levels. It gave no value for 1 more. The tests of the method as it's run here weren't blind: the calculation, and our rules for which values count, were refined after results on those cases had been seen, though nothing was fitted to them."}, "values": {"host_band_gap_eV": 5.64, "stable_charges": [3, 2, 1], "further_charges_may_be_stable": true, "transition_levels": [{"charges": "+3/+2", "above_valence_band_eV": 4.7, "below_conduction_band_eV": 0.95}, {"charges": "+2/+1", "above_valence_band_eV": 5.45, "below_conduction_band_eV": 0.19, "doubt": "One of its states may have a widely spread carrier, so it is less sure"}], "capture_of_a_carrier": {"charge_before": 2, "captures": "hole", "zero_phonon_line_eV": 4.7, "mean_phonon_energy_meV": 93, "emission_peak_if_radiative_eV": 3.87, "emission_width_at_300_K_eV": 0.67}}}}, "formation_energy_from_the_elements_in_mid_gap": {"about": "The guest comes from its element at 0 K, and any atom that it replaces returns to its own, so no compound limits their chemical potentials. The Fermi level is in the middle of HSE06's gap, and each method has its own lowest charge there. The elements have r²SCAN's structures and magnetic orders in each method, but for weak moments and moves worth under 0.05 eV, and any change that r²SCAN found in a larger supercell is added in each. Unless it's noted otherwise, the r²SCAN and rev-vdW-DF2 values are VASP's, shifted by our DFT code's difference from it on single points in r²SCAN. The HSE06 value comes from the same code and supercells as its levels, with no dispersion forces. The rev-vdW-DF2 value comes from single points in VASP on r²SCAN's structures and spins, at each charge within 0.5 eV of the lowest in r²SCAN. HSE06's and rev-vdW-DF2's formation energies haven't been checked against measurements.", "r²SCAN": {"program": "VASP, shifted towards our DFT code", "charge": 3, "energy_eV": -3.35}, "HSE06": {"program": "our DFT code", "charge": 3, "energy_eV": -3.48, "by_charge_with_fermi_level_at_valence_band_top_eV": {"+3": -10.61, "+2": -6.46}}, "rev-vdW-DF2": {"program": "VASP, shifted towards our DFT code", "charge": 3, "energy_eV": -3.21}, "agreement": {"on_the_sign": "they agree", "spread_eV": 0.27, "spread_as_percent_of_the_mean_size": 8}}, "explaining_quantities": {"about": "These are for the first supercell, and the charges that came out stable, except those whose energy is only an estimate. Each functional relaxes from the last one's structure, and stops once it's predicted to gain under 8 meV more (16 in r²SCAN, after its first step), so distances may be a few hundredths of an Å off its own minimum, or still the last one's. One k-point can split bonds that should be equal, by as much as 6% for a soft centre in a narrow gap, and so a splitting of that size doesn't show a real distortion. A guest's move off its site may be false too. Orbitals are Kohn–Sham ones at the supercell's one k-point, which misses the band edges, and count from that functional's own valence-band top with no correction for the cell's charge, so they aren't transition levels. The nearest atoms needn't all be bonded.", "host_band_edges_on_r²SCAN's_structure_with_the_mean_potentials_aligned": {"r²SCAN": {"valence_band_top_eV": 0.0, "conduction_band_bottom_eV": 3.63}, "HSE06": {"valence_band_top_eV": -0.72, "conduction_band_bottom_eV": 4.02}}, "host_static_permittivity_in_r²SCAN_principal_values": [20.1, 29.1, 47.3], "r²SCAN": {"moments_and_shares": "within VASP's atomic spheres", "by_charge": {"+3": {"nearest_atoms_Å": {"O": [1.38, 1.38, 1.42, 2.76]}, "largest_move_of_a_host_atom_Å": 0.51, "the_cell's_moment_μB": 0, "highest_filled_orbital": {"eV": -0.1, "percent_on_the_guest": 0}, "lowest_empty_orbital": {"eV": 3.69, "percent_on_the_guest": 0}}, "+2": {"nearest_atoms_Å": {"O": [1.37, 1.39, 1.42, 2.77]}, "largest_move_of_a_host_atom_Å": 0.53, "percent_of_the_trapped_carrier_on_the_guest": 1}, "-1": {"is_settled": false, "nearest_atoms_Å": {"O": [1.39, 1.39], "Ta": [2.17, 2.3]}, "largest_move_of_a_host_atom_Å": 0.5, "the_cell's_moment_μB": 0, "highest_filled_orbital": {"eV": 3.29, "percent_on_the_guest": 8}, "lowest_empty_orbital": {"eV": 3.73, "percent_on_the_guest": 0}}}}, "HSE06": {"moments_and_shares": "Hirshfeld's and Voronoi's, in our DFT code", "by_charge": {"+3": {"is_settled": false, "nearest_atoms_Å": {"O": [1.38, 1.39, 1.42, 2.75]}, "largest_move_of_a_host_atom_Å": 0.53, "the_cell's_moment_μB": 0, "highest_filled_orbital": {"eV": -0.11, "percent_on_the_guest": 0}, "lowest_empty_orbital": {"eV": 4.83, "percent_on_the_guest": 0}}, "+2": {"is_settled": false, "nearest_atoms_Å": {"O": [1.37, 1.39, 1.43, 2.76]}, "largest_move_of_a_host_atom_Å": 0.56, "the_cell's_moment_μB": 1, "moment_on_the_guest_μB": 0.01, "highest_filled_orbital": {"eV": 3.77, "percent_on_the_guest": 1}, "lowest_empty_orbital": {"eV": 4.86, "percent_on_the_guest": 0}}}}, "DD-RSH-CAM": {"moments_and_shares": "Hirshfeld's and Voronoi's, in our DFT code", "by_charge": {"+3": {"nearest_atoms_Å": {"O": [1.38, 1.38, 1.41, 2.75]}, "largest_move_of_a_host_atom_Å": 0.57, "the_cell's_moment_μB": 0, "highest_filled_orbital": {"eV": -0.12, "percent_on_the_guest": 0}, "lowest_empty_orbital": {"eV": 5.73, "percent_on_the_guest": 0}}, "+2": {"nearest_atoms_Å": {"O": [1.36, 1.38, 1.41, 2.76]}, "largest_move_of_a_host_atom_Å": 0.6, "the_cell's_moment_μB": 1, "moment_on_the_guest_μB": 0.01, "highest_filled_orbital": {"eV": 3.92, "percent_on_the_guest": 1}, "lowest_empty_orbital": {"eV": 5.75, "percent_on_the_guest": 0}}, "+1": {"nearest_atoms_Å": {"O": [1.43, 1.43, 1.5, 1.57]}, "largest_move_of_a_host_atom_Å": 0.54, "the_cell's_moment_μB": 0, "highest_filled_orbital": {"eV": 3.66, "percent_on_the_guest": 0}, "lowest_empty_orbital": {"eV": 5.71, "percent_on_the_guest": 0}}, "-1": {"is_settled": false, "nearest_atoms_Å": {"O": [1.4, 1.41], "Ta": [2.13, 2.27]}, "largest_move_of_a_host_atom_Å": 0.52, "the_cell's_moment_μB": 0, "highest_filled_orbital": {"eV": 4.1, "percent_on_the_guest": 19}, "lowest_empty_orbital": {"eV": 5.76, "percent_on_the_guest": 0}}}}}, "structure": {"host": {"relaxed_in": "r²SCAN", "relaxed_by": "our DFT code", "cell": {"a": 12.823, "b": 4.867, "c": 5.535, "beta": 103.8}, "sites": [["Ta", "8f", 0.1403, 0.2463, 0.2657], ["O", "4e", 0, 0.1033, 0.25], ["O", "8f", 0.1103, 0.4453, 0.9752], ["O", "8f", 0.2049, 0.0705, 0.6276]], "starting_structure": "a calculated one from the Open Quantum Materials Database"}, "defect_in_r²SCAN": {"supercell_vectors_Å": [[6.411, -7.301, 0.028], [-7.755, -2.434, 5.341], [-5.068, -7.301, -5.397]], "the_16_nearest_atoms_from_the_guest_by_charge_Å": {"+3": [["O", 0.81, 0.64, 0.91], ["O", -0.82, 0.65, -0.9], ["O", 0.0, -1.42, -0.01], ["O", 1.8, 1.46, -1.49], ["O", -1.8, 1.48, 1.49], ["O", -0.67, -0.72, 2.71], ["O", 0.67, -0.74, -2.71], ["O", -2.77, -0.89, 0.65], ["O", 2.78, -0.9, -0.66], ["Ta", -1.79, 2.48, -0.06], ["Ta", 1.84, -2.46, 0.1], ["O", 0.01, 3.09, 0.0], ["Ta", 1.11, -0.08, 2.89], ["Ta", -1.1, -0.11, -2.89], ["Ta", 1.83, 2.5, 0.05], ["Ta", -1.87, -2.5, -0.11]], "+2": [["O", 0.82, 0.65, 0.89], ["O", -0.82, 0.65, -0.91], ["O", 0.02, -1.42, -0.01], ["O", 1.82, 1.47, -1.49], ["O", -1.8, 1.5, 1.49], ["O", -0.7, -0.73, 2.67], ["O", 0.7, -0.75, -2.69], ["O", -2.76, -0.89, 0.65], ["O", 2.8, -0.9, -0.65], ["Ta", -1.78, 2.47, -0.06], ["Ta", 1.86, -2.46, 0.1], ["Ta", 1.84, 2.47, 0.07], ["Ta", 1.13, -0.11, 2.87], ["Ta", -1.07, -0.11, -2.9], ["O", 0.02, 3.1, 0.0], ["Ta", -1.85, -2.5, -0.11]], "-1, not settled": [["O", 0.16, -1.32, 0.4], ["O", -0.98, 0.77, -0.61], ["Ta", 1.12, 1.84, -0.3], ["Ta", 0.42, -0.31, 2.24], ["O", 2.19, 0.34, -1.29], ["O", 1.6, 1.18, 1.65], ["O", -1.42, 0.27, 2.19], ["O", -1.83, -1.48, -1.85], ["O", 1.07, -2.01, -2.05], ["Ta", 1.07, -3.02, -0.51], ["O", -2.48, -1.94, 0.84], ["Ta", -2.53, 1.92, -0.72], ["O", -0.04, 0.2, -3.27], ["O", 0.3, 3.34, 0.68], ["O", 2.82, -2.03, 0.08], ["O", 1.03, 2.8, -2.01]]}}}, "notes": {"on all the methods": ["Charges from +3 to −1 were calculated, in a supercell of 70 atoms whose images lie 9.7 Å apart. There, at one mean-value k-point, away from Γ, VASP relaxed 101 defect structures with PBEsol, and then, with r²SCAN, the best at each charge that the defect held. A relaxation stops, often at its first step in the second functional, once it is predicted to gain under 4 meV more in the first or 8 meV in the second (16 after its first step), and that gain is counted. One that runs out of steps may have up to 50 meV left. The size correction (after Kumagai and Oba) uses a static permittivity of 20 to 47 by axis. Of the structures in PBEsol, 48 began from random places, at charges of +3, +2, 0 and −1, and 24 of these came to no usable end. Where PBEsol left other forms near the best there, the lowest few were relaxed in r²SCAN too. Last, eight in PBEsol began from the best structure of a nearby charge. That stage, with its finds carried to nearby charges, lowered the first supercell's own state by 0.72 eV at +3 and 0.66 eV at +2.", "Only its likeliest places and some random ones were calculated, so a lower one may have been missed.", "A guest that takes a host atom's site, and leaves that atom between the others, can count as this defect too, but the search often misses such forms. The values aren't compared with those of the two as separate defects, which may cost less.", "Only the nearest neighbours are listed, so longer bonds may be left out.", "Every value leaves out spin–orbit coupling, which in r²SCAN narrows the host's gap by 0.03 eV (1%).", "The host was relaxed with its symmetry kept. On a coarser k-mesh that both codes took, VASP's gap with the supercell's PAW files differs from our DFT code's in HSE06 by −0.093 eV (−2.0%), and in DD-RSH-CAM by −0.162 eV (−2.9%). The conduction-band bottom is set by our DFT code's gap, so depths below it from VASP's cells would change by as much against VASP's own.", "DD-RSH-CAM's share of exact exchange comes from the electronic permittivity in r²SCAN, and wasn't made self-consistent. Fitted to the screening in the random-phase approximation on r²SCAN's bands, its inverse range is 1.43 Å⁻¹.", "The search can still miss a lower structure. In 91 settled defects of a random sample, twelve further random starting structures at each charge that they held lowered the least energy at some Fermi level by over 0.1 eV in 11, in r²SCAN's first supercell. The median of those falls was 0.4 eV (17% of the gap), and the largest 1.9 eV. Counting unstable charges too, 27 of 424 states fell by over 0.1 eV. This record's values include no such further random structures.", "To scale any error here, 0.1 eV is 2.1% of this crystal's gap in HSE06. The tests and other runs of ours that the methods' notes cite mostly used earlier builds of the programs."], "on r²SCAN": ["Aligned by the mean electrostatic potential, HSE06's valence-band top lies 0.72 eV below r²SCAN's, and its conduction-band bottom 0.39 eV above r²SCAN's, whose gap is 3.63 eV with the supercell's settings. Unless it is said below, a deep level stays put while those edges move, so its depth changes by that edge's shift.", "With r²SCAN, VASP also relaxed the states that are stable or nearly so in a larger supercell, of 168 atoms whose images lie 12.8 Å apart, and corrected them likewise. That changed their energies by +0.17 eV at +3, +0.05 eV at +2 with the electron trapped, −0.02 eV at 0 and +0.03 eV at −1. The results include those changes, while the structures are the first cell's. Any other charge takes the change of the nearest one that was repeated without a trapped carrier. Counting from the valence-band top, the first cell alone gave (+3/+2) at 4.08 eV; (+2/+1) not settled; (+1/0) not settled; (0/−1) not settled. A still larger cell might move (+3/+2) and the formation energy by up to as much again, either way.", "At the level (+3/+2) the electron is localised on a single Ta (one with 6 O neighbours). Its energy is taken from the orbital that it fills, in the distorted cell with that orbital empty, since r²SCAN would spread it out, and moves with the conduction-band bottom from r²SCAN to HSE06. The level (+2/+1) isn't given: a further electron may well be held like the one before it, but this method can't show how deeply.", "At a charge of +3, it has 3 O at 1.38 to 1.42 Å. At a charge of −1, it has 2 O at 1.39 Å. At a charge of +2 the defect has the localised electron. 66% of its orbital is on one Ta, with 9% on another Ta nearby. The first Ta's 6 bonds to O, of 1.90 to 2.12 Å, change by between −0.01 and +0.10 Å.", "From its element at 0 K, whatever else that would form, it costs 0.82 eV less.", "At a charge of +2 the defect can capture a hole from the valence-band top, which frees 3.96 eV. The atoms then move, by 1.4 amu^½ Å in mass-weighted distance, and give 0.72 eV to phonons, so the emission peaks at 3.24 eV. That relaxation includes its change of −0.10 eV from the first supercell to the larger one in r²SCAN, since that cell changed the two charges' energies unequally. Of the first supercell's 0.82 eV, 0.42 eV is the correction for the cell's size, mostly for the ions' polarisation beyond it. The motion and its forces are only those within the cell. By the forces that set off that motion, the phonons' mean energy is 90 meV, and so the Huang–Rhys factor is 8.0. That makes the band 0.60 eV wide at half its height in the cold, and 0.62 eV at 300 K. The two states' parabolas cross 3.7 eV up, which is the classical barrier to capture without light. Any error in HSE06's gap passes into these energies. Stiff modes rule the phonons' mean energy, so the Huang–Rhys factor is a lower bound. The hole is taken from its band's edge, though by this method it first traps itself in this crystal, by 0.50 eV, which would lower the zero-phonon line by as much. In our tests of an earlier version of this method in GaN, emission peaks were 0.15 to 0.9 eV too low, or 4 to 26% of its gap.", "These further numbers aren't settled. A state at a charge of +1 isn't counted, since this method can't put a further, loosely held electron on the same footing as the trapped first one. If it is counted, then by r²SCAN's own states, at +3, +2, +1, 0 and −1, without the trapped one, the metastable (+1/0) lies 0.82 eV below the conduction-band bottom, (+3/−1) lies 0.24 eV below the conduction-band bottom and (+2/+1) lies 0.49 eV inside the conduction band. A carrier in a wide orbital is counted from its band edge there, and moves with it from r²SCAN to HSE06. The energy of so spread an electron depends on the cell. At its one k-point, the perfect crystal's lowest empty level lies 0.12 eV above the conduction-band bottom.", "Whether a charge more negative than +1 is stable isn't known, since that turns on an energy that this method can't give.", "These numbers aren't settled, and are only for information. With the Fermi level at the valence-band top, the formation energy came out at −1.04 eV or less at a charge of +1 and 8.36 eV at −1. A bound isn't a run's energy, but that of the next charge with a weakly bound carrier added.", "O₂ is taken as no richer than at 1000 K and 1 bar, and all else is at 0 K. With the Fermi level less than 3.21 eV above the valence-band top its energy is below zero, so it would form until it had pushed the Fermi level back.", "In such a compound of Ta, HSE06's gap may be too wide as well as too narrow, and the levels' depths err with it. The edges' error also passes into the formation energies of charged states, and of those with a shallow or localised carrier.", "The chemical potentials rest on energies at 0 K in r²SCAN, by our DFT code, of the elements, the host and any competing phases, each relaxed within its symmetry and searched for lower magnetic states in small cells. Those phases were picked from lists of known and predicted crystals by earlier calculations and learned potentials' estimates, so one may have been missed. Unmeasured cells that seem to be only the host with a little of the guest weren't counted."], "on HSE06": ["Our DFT code then relaxed the perfect cell and six of the defect's structures in HSE06, on the same lattice. The perfect cell's atoms moved by up to 0.04 Å, which gained 0.10 eV, and the defect's structures were given the same moves beforehand. The valence-band top and the gap of 4.75 eV are HSE06's by our DFT code for the crystal's own cell, whose atoms were relaxed likewise, but on a k-mesh and with its symmetry kept. That widened the gap by 0.01 eV.", "At each structure's end our DFT code searched for a lower electronic state, with the net spin free. The atoms were held in that search, so it can miss a state that is lower only once they have moved. For the states that count it found none more than 0.03 eV lower.", "With r²SCAN, VASP also relaxed the states that are stable or nearly so in a larger supercell, of 168 atoms whose images lie 12.8 Å apart, and corrected them likewise. That changed their energies by +0.17 eV at +3, +0.05 eV at +2, −0.02 eV at 0 and +0.03 eV at −1. HSE06 wasn't run in that cell, and its energies at those charges are given the same changes. A still larger cell might move a level by up to as much again, either way. Any other charge takes the change of the nearest one that was repeated without a trapped carrier. Where its own electron is spread and not trapped, that state takes the change of the one without it.", "As the Fermi level rises through the gap, the defect's charge seems to go from +3 to +2, then +1, then 0. (+3/+2) lies 4.15 eV above the valence-band top and 0.60 eV below the conduction-band bottom. (+2/+1) isn't settled: at a charge of +1, a further electron may well be held like the one before it, but this method can't show by how much. (+1/0) isn't settled: at a charge of +1, a further electron may well be held like the one before it, but this method can't show by how much. It isn't known whether the defect can turn negative.", "Counting from the valence-band top, the study from r²SCAN's energies, in HSE06's gap of 4.74 eV on r²SCAN's structure, has (+3/+2) at 3.96 eV; (+2/+1) not settled; (+1/−1) not settled. That study's energy at a charge of +2 isn't plain r²SCAN's, whose self-interaction tends to spread a carrier. The trapped electron's energy is taken from its orbital, as calculated in the same structure without that carrier. Not all of that study's levels are settled.", "At a charge of +3, it has 3 O at 1.38 to 1.42 Å. At a charge of +2, with one unpaired electron and 66% of the atoms' spin on one Ta, it has 3 O at 1.37 to 1.43 Å.", "At a charge of −1 it can rearrange, but the best such structure that was found misses being stable by 0.17 eV where it comes nearest: it has 2 O at 1.40 Å.", "The defect's own relaxation in HSE06 gained 0.05 eV at +3, 0.07 eV at +2, 0.10 eV at +1, 0.05 eV at 0 and 0.08 eV at −1. With self-interaction taken out, the study in r²SCAN traps an electron 0.78 eV from the conduction-band bottom, at a charge of +2. Methods can differ by half an eV or more on such a carrier, even on one structure.", "At a charge of +2 the defect can capture a hole from the valence-band top, which frees 4.15 eV. The atoms then move, by 1.6 amu^½ Å in mass-weighted distance, and give 0.75 eV to phonons, so the emission peaks at 3.40 eV. That relaxation includes its change of −0.10 eV from the first supercell to the larger one in r²SCAN, since that cell changed the two charges' energies unequally. Of the first supercell's 0.85 eV, 0.33 eV is the correction for the cell's size, mostly for the ions' polarisation beyond it. The motion and its forces are only those within the cell. By the forces that set off that motion, the phonons' mean energy is 92 meV, and so the Huang–Rhys factor is 8.2. That makes the band 0.62 eV wide at half its height in the cold, and 0.64 eV at 300 K. The two states' parabolas cross 3.8 eV up, which is the classical barrier to capture without light. Any error in HSE06's gap passes into these energies. Stiff modes rule the phonons' mean energy, so the Huang–Rhys factor is a lower bound. This hybrid's light, as it's calculated here, wasn't checked against measurement.", "These further numbers aren't settled. By HSE06's own states, at +3, +2, +1, 0 and −1, (+2/+1) lies 0.11 eV inside the conduction band, and (+1/0) lies 0.28 eV inside the conduction band.", "In such a compound of Ta, HSE06's gap may be too wide as well as too narrow, and the levels' depths err with it."], "on DD-RSH-CAM": ["Our DFT code then relaxed the perfect cell and six of the defect's structures in DD-RSH-CAM, on the same lattice. The perfect cell's atoms moved by up to 0.07 Å, which gained 0.39 eV, and the defect's structures were given the same moves beforehand. The valence-band top and the gap of 5.64 eV are DD-RSH-CAM's by our DFT code for the crystal's own cell, whose atoms were relaxed likewise, but on a k-mesh and with its symmetry kept. That widened the gap by 0.02 eV. DD-RSH-CAM's share of exact exchange falls from 100% at short range to 19% at long range, which is the inverse of the crystal's electronic permittivity, and is half way between at 0.3 Å. Where a band edge is made of d levels whose shell isn't full, DD-RSH-CAM's gap can be far too wide: by 1 to 3 eV in the monoxides from MnO to NiO (Liu et al., 2020, J. Phys.: Condens. Matter 32, 015502). In our tests it is 0.7 eV too wide in TiO₂, whose shell is empty, and in LiCoO₂, whose cobalt has no moment, it is 6.5 eV where HSE06 gives 4.2.", "A carrier that is widely spread in r²SCAN isn't shown to be localised in the hybrid. Such an electron's level is less sure.", "A charge of −1 isn't counted, since its last carriers may belong to the host, and stay near the defect only in so small a cell. But it may be a real state of the defect.", "At each structure's end our DFT code searched for a lower electronic state, with the net spin free. The atoms were held in that search, so it can miss a state that is lower only once they have moved. For the states that count it found none more than 0.03 eV lower.", "With r²SCAN, VASP also relaxed the states that are stable or nearly so in a larger supercell, of 168 atoms whose images lie 12.8 Å apart, and corrected them likewise. That changed their energies by +0.17 eV at +3, +0.05 eV at +2, −0.02 eV at 0 and +0.03 eV at −1. DD-RSH-CAM wasn't run in that cell, and its energies at those charges are given the same changes. A still larger cell might move a level by up to as much again, either way. Any other charge takes the change of the nearest one that was repeated without a trapped carrier. Where its own electron is spread and not trapped, that state takes the change of the one without it.", "As the Fermi level rises through the gap, the defect's charge seems to go from +3 to +2, then +1, then −1. (+3/+2) lies 4.70 eV above the valence-band top and 0.95 eV below the conduction-band bottom. (+2/+1) lies 5.45 eV above the valence-band top and 0.19 eV below the conduction-band bottom. (+1/−1) isn't settled: at a charge of 0, its electron might trap itself in so polar a crystal, and no distortion that would trap it was calculated. Whatever that state's energy, the charges +1 and −1 cross 5.46 eV above the valence-band top and 0.18 eV below the conduction-band bottom, so the donor level is at least that deep. The charge of −1 may not be stable at all, since the state at a charge of 0 may lie lower.", "Counting from the valence-band top, the study from r²SCAN's energies, in HSE06's gap of 4.7 eV, has (+3/+2) at 3.96 eV; (+2/+1) not settled; (+1/−1) not settled. That puts (+3/+2) 0.78 eV below HSE06's conduction-band bottom. That study's energy at a charge of +2 isn't plain r²SCAN's, whose self-interaction tends to spread a carrier. The trapped electron's energy is taken from its orbital, as calculated in the same structure without that carrier. Not all of that study's levels are settled.", "At a charge of +3, it has 3 O at 1.38 to 1.41 Å. At a charge of +2, with one unpaired electron and 70% of the atoms' spin on one Ta, it has 3 O at 1.36 to 1.41 Å. At a charge of +1, it has 4 O at 1.43 to 1.57 Å. At a charge of −1, it has 2 O at 1.40 Å.", "The defect's own relaxation in DD-RSH-CAM gained 0.23 eV at +3, 0.28 eV at +2, 0.17 eV at +1, 0.13 eV at 0 and 0.15 eV at −1. With self-interaction taken out, the study in r²SCAN traps an electron 0.78 eV from the conduction-band bottom, at a charge of +2. Methods can differ by half an eV or more on such a carrier, even on one structure.", "At a charge of +2 the defect can capture a hole from the valence-band top, which frees 4.70 eV. The atoms then move, by 1.7 amu^½ Å in mass-weighted distance, and give 0.83 eV to phonons, so the emission peaks at 3.87 eV. That relaxation includes its change of −0.10 eV from the first supercell to the larger one in r²SCAN, since that cell changed the two charges' energies unequally. Of the first supercell's 0.93 eV, 0.34 eV is the correction for the cell's size, mostly for the ions' polarisation beyond it. The motion and its forces are only those within the cell. By the forces that set off that motion, the phonons' mean energy is 93 meV, and so the Huang–Rhys factor is 8.9. That makes the band 0.65 eV wide at half its height in the cold, and 0.67 eV at 300 K. The two states' parabolas cross 4.5 eV up, which is the classical barrier to capture without light. Any error in DD-RSH-CAM's gap passes into these energies. Stiff modes rule the phonons' mean energy, so the Huang–Rhys factor is a lower bound. This hybrid's light, as it's calculated here, wasn't checked against measurement.", "These further numbers aren't settled. By DD-RSH-CAM's own states, at +3, +2, +1, 0 and −1, (+1/0) lies 0.24 eV inside the conduction band."]}, "run_times": ["HSE06 single point, with a search for lower states, in our DFT code, 2 runs (70 to 71 atoms): 161 to 1,244 s each on 8 vCPUs (AMD EPYC, Intel Xeon).", "HSE06 relaxation, with a search for lower states, in our DFT code, 7 runs (70 to 71 atoms): 757 to 3,365 s each on 8 vCPUs (AMD EPYC, Intel Xeon).", "HSE06 band edges of the host in our DFT code (14 atoms): 24 s on 16 vCPUs (AMD EPYC).", "HSE06 relaxation of the host's own cell in our DFT code (14 atoms): 191 s on 8 vCPUs (Intel Xeon).", "HSE06 band edges of the host in our DFT code (14 atoms): 157 s on 8 vCPUs (Intel Xeon).", "DD-RSH-CAM single point, with a search for lower states, in our DFT code, 2 runs (70 to 71 atoms): 234 to 1,752 s each on 8 vCPUs (AMD EPYC, Intel Xeon).", "DD-RSH-CAM relaxation, with a search for lower states, in our DFT code, 7 runs (70 to 71 atoms): 450 to 4,880 s each on 8 vCPUs (AMD EPYC, Intel Xeon).", "DD-RSH-CAM band edges of the host in our DFT code (14 atoms): 86 s on 16 vCPUs (AMD EPYC).", "DD-RSH-CAM relaxation of the host's own cell in our DFT code (14 atoms): 487 s on 8 vCPUs (Intel Xeon).", "DD-RSH-CAM band edges of the host in our DFT code (14 atoms): 159 s on 8 vCPUs (AMD EPYC).", "HSE06 single point of a reference in our DFT code (12 atoms): 20 s on 8 vCPUs (AMD EPYC).", "r²SCAN single point, with a search for lower states, in our DFT code, 4 runs (70 to 71 atoms): 72 to 287 s each on 8 vCPUs (AMD EPYC, Intel Xeon).", "r²SCAN single point of a reference in our DFT code (12 atoms): 4 s on 8 vCPUs (AMD EPYC)."]}